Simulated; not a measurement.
{"formula": "Ti3Ta2Co2", "space_group": "C2/m", "property": "plasma frequency and Fermi velocity", "method": {"name": "r²SCAN", "program": "The DFT code and BoltzTraP2 26.3.1", "known_error": "In our tests on 28 metals, its plasma frequencies missed the measured ones by 13% in the median and were mostly too high, most of all in the magnets Fe and FeSn, at 1.7 and 2.6 times the measured."}, "notes": ["BoltzTraP2 interpolated the bands from 1376 irreducible k-points. The sums over the Fermi surface are at 300 K, without spin–orbit coupling. The plasma frequency is Drude's, unscreened. All electrons are taken to have one mean free path λ, which isn't calculated. Correlations that make electrons heavier are left out.", "These are the figures of the magnetic order that is given, and can change much with that order.", "The remaining notes are on the crystal's structure and ground state.", "r²SCAN puts the magnetic metals Cr, Fe and Co too low in energy beside many of their compounds, so one that has been made can seem unstable, most of all where that element is among its competing phases.", "r²SCAN can give a metal moments that are too large, or that the real one lacks, and can choose the wrong order."], "caution": "The crystal's structure or ground state is in some doubt; see the notes after the results.", "structure": {"cell": {"a": 10.346, "b": 2.955, "c": 7.748, "beta": 115.08}, "sites": [["Ti", "2a", 0, 0, 0], ["Ti", "4i", 0.1101, 0, 0.4445], ["Ta", "4i", 0.3438, 0, 0.1733], ["Co", "4i", 0.3356, 0, 0.762]], "relaxed_in": "r²SCAN", "starting_structure": "a calculated one from the Alexandria database"}, "values": {"plasma_frequency_eV": 2.71, "rms_fermi_velocity_1e5_m_per_s": 2.7, "resistivity_times_mean_free_path_1e-16_ohm_m2": 19.6, "lowest_plasma_frequency_eV": 2.08, "highest_plasma_frequency_eV": 3.19, "resistivity_times_mean_free_path_along_best_axis_1e-16_ohm_m2": 14.9, "resistivity_times_mean_free_path_along_worst_axis_1e-16_ohm_m2": 29.7, "spin_polarisation_of_current_percent": -4}, "ground_state": {"method": "r²SCAN", "program": "dft", "energy_above_hull_meV_per_atom": 100, "magnetic_order": "ferromagnetic", "kind_of_order_is_decided_in_this_method": false}, "notes_on_the_results": {"notes": ["The plasma frequency is 3.19 eV along b, 2.74 at 14° from the normal to the ab plane and 2.08 at 14° from a, with a root mean square of 2.71.", "The resistivity times λ is 14.9 × 10⁻¹⁶ Ω m² along b, 19.0 at 16° from the normal to the ab plane and 29.7 at 16° from a, with a harmonic mean of 19.6.", "The mean plasma frequency is 1.88 eV for the majority spin and 1.95 eV for the minority spin, which add in squares. In these sums the two spins have 0.28 and 0.31 states per eV and atom, with root-mean-square velocities of 2.72 and 2.69 × 10⁵ m/s. With one relaxation time, the current's spin polarisation is 4%, in favour of the minority spin.", "The remaining notes are on the crystal's structure and ground state.", "The magnetic order is undecided, since the lowest states are too close to rank with confidence."]}, "run_times": {"this_property": ["r²SCAN single point with band energies, 6 runs (7 atoms, 864 k-points, spin-polarised): from 24 s (bands at 320 k-points) to 35 s (bands at 551 k-points) on 16 vCPUs (AMD EPYC), summing to 2.9 min.", "BoltzTraP2, band interpolation and Boltzmann transport, 3 runs (7 atoms, 11 bands): from 5 s (198 irreducible k-points) to 10 s (1,376 irreducible k-points) on 4 vCPUs (Intel Xeon), summing to 21 s.", "Together these used 48 vCPU-minutes."]}}